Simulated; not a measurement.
{"formula": "PdVF6", "space_group": "P-1", "property": "electric field gradients and quadrupole couplings", "method": {"name": "r²SCAN+U (U = 1 eV on V)", "program": "dft", "known_error": "In our tests on 74 crystals, none a known magnet or with a U, 83 quadrupole couplings lay typically 10% from the measured ones, but small ones can be far off, and in four salts with nearly degenerate d orbitals Fe's Mössbauer splittings were mostly 1.6 to 3 times too large."}, "notes": ["The gradients are for atoms at rest. Vzz is the tensor's principal value of largest size. A coupling is the size of eQVzz/h, for the isotope's tabulated quadrupole moment Q (Stone, IAEA, INDC(NDS)-0833, 2021). A site's number counts its element's sites in the structure's order.", "The gradients are those of the magnetic state, whose order, uneven filling of the orbitals or slight distortion can give a site a gradient or an asymmetry that the structure's symmetry forbids. Where it makes a site's atoms differ, the largest is given. An NQR line leaves out the hyperfine field of that order, which would split it.", "The remaining notes are on the crystal's structure and ground state.", "r²SCAN+U can choose the wrong magnetic order, or give one to a crystal that really has none.", "With a U, an order of the d orbitals can distort a crystal far more than it really does."], "caution": "The crystal's structure or ground state is in some doubt; see the notes after the results.", "structure": {"cell": {"a": 5.038, "b": 5.049, "c": 5.471, "alpha": 90.14, "beta": 116.81, "gamma": 119.74}, "sites": [["Pd", "1a", 0, 0, 0], ["V", "1g", 0, 0.5, 0.5], ["F", "2i", 0.1359, 0.7163, 0.26], ["F", "2i", 0.1438, 0.8756, 0.722], ["F", "2i", 0.4507, 0.5904, 0.7324]], "relaxed_in": "r²SCAN+U (U = 1 eV on V)", "starting_structure": "a calculated one from the Open Quantum Materials Database"}, "values": {"sites": {"Pd": {"Vzz_1e21_V_per_m2": null}, "V": {"Vzz_1e21_V_per_m2": 9.68, "asymmetry": 0.64, "Vzz_axis": "at 28° to its shortest bond (to F)", "isotope": "51V", "quadrupole_coupling_size_MHz": 12.2, "highest_NQR_line_MHz": 2.49}, "F1": {"Vzz_1e21_V_per_m2": 10.6, "asymmetry": 0.34}, "F2": {"Vzz_1e21_V_per_m2": 10.4, "asymmetry": 0.17}, "F3": {"Vzz_1e21_V_per_m2": 10.5, "asymmetry": 0.37}}}, "ground_state": {"method": "r²SCAN+U", "program": "dft", "energy_above_hull_meV_per_atom": 0, "magnetic_order": "antiferromagnetic"}, "notes_on_the_results": {"notes": ["In 10²¹ V/m², Vzz comes out as +3.87 (asymmetry 0.22) at Pd. That isn't given as a value, since it's what is left of large parts that cancel, on which our codes have disagreed.", "By Löwdin's projections, V's d orbitals hold 2.92 electrons, and dxy + dx²−y² − (dxz + dyz)/2 − dz² is +0.61, with z along the axis of Vzz. These counts move charge from anions to cations, so they compare only between sites with like neighbours, and to about 0.03 electron. A positive imbalance makes Vzz more positive, but uneven p orbitals, which aren't counted, often outweigh it.", "The remaining notes are on the crystal's structure and ground state.", "The crystal's relaxation began in space group R-3 with 8 atoms in the primitive cell, and didn't keep that symmetry.", "Against the structure on which the magnetic orders were first compared, the lowest one's relaxation strains the crystal by up to 1.7% and shifts atoms by up to 0.08 Å.", "The electrons with a U may settle in several states, and this is the lowest that a search found in this cell.", "The crystal has moments on Pd, which has no U, and in our tests on such compounds the gap in r²SCAN+U was typically a third of HSE06's."]}, "run_times": {"this_property": ["r²SCAN+U single point with electric field gradients (16 atoms, 192 k-points, spin-polarised): 28 s on 16 vCPUs (AMD EPYC).", "r²SCAN+U single point (16 atoms, 192 k-points, spin-polarised): 40 s on 16 vCPUs (AMD EPYC).", "Together these used 18 vCPU-minutes."]}}